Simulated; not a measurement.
{"formula": "C9H10N4S2", "space_group": "P-1", "property": "doping limits", "method": {"name": "r²SCAN+rVV10 supercells of the charged native defects, at one k-point, corrected for their size, and set against HSE06's band edges", "program": "VASP 6.6.1, with our DFT code for the band edges and the permittivity, and pydefect 0.10.1 for the correction", "known_error": "Where two crystals' limits differed by 0.75 eV or more, the one with the lower value had reached the higher measured carrier density in 26 of 26 p-type pairs, mostly against three oxides, and 36 of 47 n-type ones, and in wide gaps the limits can be too hopeful by 0.7 eV or more."}, "notes": ["A limit is the Fermi level at which the first of these native defects costs nothing, and says nothing of whether a dopant dissolves or is shallow.", "The remaining notes are on the crystal's structure and ground state.", "In a crystal of molecules, the gap in r²SCAN+rVV10 was typically 35 to 45% narrower than by G₀W₀ in our tests."], "structure": {"cell": {"a": 6.81, "b": 9.19, "c": 9.471, "alpha": 68.49, "beta": 72.32, "gamma": 73.67}, "sites": [["C", "2i", 0.0264, 0.176, 0.4811], ["C", "2i", 0.0875, 0.7186, 0.4414], ["C", "2i", 0.1881, 0.3624, 0.0768], ["C", "2i", 0.205, 0.0777, 0.0789], ["C", "2i", 0.2578, 0.2393, 0.0133], ["C", "2i", 0.2644, 0.1551, 0.607], ["C", "2i", 0.2729, 0.6456, 0.9447], ["C", "2i", 0.3871, 0.7151, 0.8038], ["C", "2i", 0.3945, 0.4344, 0.8433], ["H", "2i", 0.0308, 0.856, 0.5962], ["H", "2i", 0.0883, 0.3717, 0.1871], ["H", "2i", 0.0948, 0.063, 0.1918], ["H", "2i", 0.1328, 0.0578, 0.0004], ["H", "2i", 0.1859, 0.6993, 0.035], ["H", "2i", 0.2437, 0.6504, 0.4458], ["H", "2i", 0.3441, -0.0162, 0.0932], ["H", "2i", 0.4147, 0.8356, 0.7585], ["H", "2i", 0.4626, 0.1632, 0.7251], ["H", "2i", 0.4306, 0.958, 0.4016], ["N", "2i", 0.2241, 0.1044, 0.5072], ["N", "2i", 0.2768, 0.4875, 0.9667], ["N", "2i", 0.3879, 0.2851, 0.8668], ["N", "2i", 0.4437, 0.1064, 0.6566], ["S", "2i", 0.0573, 0.2968, 0.6726], ["S", "2i", 0.5057, 0.5845, 0.6939]], "relaxed_in": "r²SCAN+rVV10", "starting_structure": "a measured one from the Crystallography Open Database"}, "values": {"host_band_gap_eV": 4.21, "p_type_limit_above_valence_band_eV": null, "n_type_limit_below_conduction_band_eV": null, "growth_for_these_limits": "the only one that competing phases leave"}, "ground_state": {"method": "r²SCAN+rVV10", "program": "our DFT code", "energy_above_hull_meV_per_atom": 216, "magnetic_order": "none"}, "notes_on_the_results": {"notes": ["The limits are from vacancies of C, H, N and S; the vacancies of whole C₃N₂H₄S and C₆N₂H₆S groups; interstitial C, H, N and S; the antisites C on H, C on N, C on S, H on C, H on N, H on S, N on C, N on H, N on S, S on C, S on H and S on N. Of the sites of C, H and N, only three each were calculated. Net charges are in brackets, with any spin. The elements' usual charges are no guide here, so each is taken with its electrons paired at growing charges of both signs, up to one that is too great for it, and beyond 4 only as far as its ions' full charges lead. Unpaired electrons are tried where one of those states has a level for them. A listed state needn't be the defect's stable one anywhere in the gap, and at a high charge may include carriers that the host traps beside it. A defect that rebuilds its bonds in a way that wasn't calculated may cost less, which would make a limit too hopeful. No group was calculated as an interstitial. The supercell has 100 atoms, and its images lie 9.8 Å apart. There, at one mean-value k-point, away from Γ, VASP relaxed 419 defect structures with PBEsol, and then, with r²SCAN+rVV10, each defect's best at each charge that it held. A relaxation stops, often at its first step in the second functional, once it is predicted to gain under 4 meV more in the first or 8 meV in the second, and that gain is counted. One that runs out of steps may have up to 50 meV left. The size correction (after Kumagai and Oba) uses a static permittivity of 3.4 to 3.9 by axis.", "Aligned by the mean electrostatic potential, HSE06's valence-band top lies 0.42 eV below r²SCAN+rVV10's, and its conduction-band bottom 0.42 eV above r²SCAN+rVV10's, whose gap is 3.37 eV with the supercell's settings. HSE06 can make a gap this wide too narrow, and both limits too hopeful. In our tests the limits were up to 0.7 eV too hopeful in main-group oxides and nitrides, and the gaps fell shortest in salts, while those of titanates and a tantalate were about right. The chemical potentials are bounded by the crystal's competing phases, calculated in our DFT code with r²SCAN+rVV10 at 0 K, and by H₂ and N₂ at 1000 K and 1 bar, with free energies from CODATA and the NIST-JANAF tables. Any lower form of its own formula is ignored. These energies put the crystal 216 meV per atom above its competing phases of other formulas, so it is taken as level with them, which narrows the chemical potentials' range or fixes them. No growth is in equilibrium with so unstable a crystal. Its own atoms' chemical potentials are on average 0.22 eV higher than those that are used, and one element's may be many times that, which could shift a limit either way. By that average the C₆N₂H₆S vacancy, which sets the n-type limit, would cost 3.2 eV more. So that limit doesn't count as a value, by any hybrid's band edges.", "p-type limit: not settled, since the whole cell rearranged around one form of interstitial H (+), which might pin first. The structures that did settle put it at 0.77 eV or more, counted from the valence-band top into the gap. With the Fermi level at that value, N on C (+) costs nothing. This is with chemical potentials, counted from the elements at 0 K, of 0.00 eV for C, −0.48 eV for H, −0.09 eV for N and −0.09 eV for S, in equilibrium with elemental C, solid C₃H₆N₆, solid (NH₄)₂S₅ from the Materials Project and solid (NH₄)₂S from OQMD. By these energies the crystal can't form from H₂ and N₂ at 1000 K and 1 bar (−0.71 eV for H and −1.03 eV for N). The limit depends on how stable solid (NH₄)₂S really is, for which only a predicted structure was used.", "In that growth, with the Fermi level at the valence-band top, the formation energies, in the order in which the donors would pin it, are −0.77 eV for N on C (+), −0.52 eV for S on N (+), −0.23 eV for interstitial H (+), 0.43 eV for H on C (+), 0.50 eV for S on H (+), 0.71 eV for N on S (+), 0.81 eV for the H vacancy (+), 1.30 eV for interstitial N (+), 3.15 eV for interstitial C (2+), 1.81 eV for N on H (+, spin 1/2), 2.27 eV for C on N (+), 2.40 eV for interstitial C (+, spin 1/2), 2.82 eV for the N vacancy (+), 3.10 eV for C on H (+) and 3.80 eV for C on S (+, spin 1/2). Where a defect costs more at a greater charge, by these energies it never takes that charge with the Fermi level in the gap. For a lower form of the N vacancy (+), interstitial S (2+), H on N (2+), H on S (+) and S on C (2+) there is only a rough estimate from PBEsol, by which each would pin the Fermi level later. N on C (+) has 1 H at 1.02 Å, where C had 1 H at 1.08 Å, and lies 0.3 Å off the site.", "n-type limit, only for information: 2.39 eV, counted from the conduction-band bottom into the gap. With the Fermi level there, the C₆N₂H₆S vacancy (−, spin 1/2) costs nothing. This is in the same growth. The limit depends on how stable solid (NH₄)₂S really is, for which only a predicted structure was used.", "In that growth, with the Fermi level at the conduction-band bottom, the formation energies, in the order in which the acceptors would pin it, are −2.39 eV for the C₆N₂H₆S vacancy (−, spin 1/2), −1.78 eV for N on S (−), −1.53 eV for N on C (−), −1.42 eV for S on H (−), −1.29 eV for C on N (−), −0.95 eV for the C vacancy (−, spin 1/2), −0.48 eV for N on H (−, spin 1/2), −0.65 eV for N on H (2−), −0.25 eV for interstitial N (−), −0.12 eV for the H vacancy (−), −0.22 eV for the C vacancy (2−), 0.06 eV for H on S (−), 0.17 eV for interstitial H (−), 1.98 eV for C on H (2−, spin 1/2), 1.22 eV for S on N (−), 2.90 eV for H on N (2−), 1.53 eV for the N vacancy (−), 2.23 eV for C on H (−) and 2.36 eV for H on N (−, spin 1/2). Where a defect costs more at a greater charge, by these energies it never takes that charge with the Fermi level in the gap. For the C vacancy (4−), a lower form of the N vacancy (−), the N vacancy (3−), the S vacancy (2−), the S vacancy (4−), interstitial C (2−), interstitial C (4−), a lower form of interstitial H (−), interstitial N (3−), interstitial S (2−), interstitial S (4−), a lower form of C on H (−), C on H (3−), C on S (2−), C on S (4−), H on C (−), H on C (3−), a lower form of H on N (2−), H on N (4−), N on H (4−), S on C (2−), S on C (4−), S on C (6−), a lower form of S on N (−) and S on N (3−) there is only a rough estimate from PBEsol, by which each would pin the Fermi level later. Around the C₆N₂H₆S vacancy (−, spin 1/2), its 6 nearest H (at first 3.17 to 3.74 Å away) move by up to 0.5 Å inwards, its 4 nearest C (at first 3.33 to 3.65 Å away) move about 0.25 Å inwards, and its 2 nearest N (at first 3.55 to 3.84 Å away) move about 0.2 Å inwards, counted from where the group's middle was.", "The C vacancy (2+), the C vacancy (+), the H vacancy (3+), the H vacancy (2+), the N vacancy (3+), the N vacancy (2+), the S vacancy (2+), the S vacancy (+), the C₃N₂H₄S vacancy (2+), the C₃N₂H₄S vacancy (+), the C₆N₂H₆S vacancy (2+), interstitial C (4+), interstitial C (3+), interstitial H (3+), interstitial H (2+), interstitial N (3+), interstitial N (2+), interstitial S (4+), interstitial S (3+), C on H (3+), C on H (2+), C on N (3+), C on N (2+), C on S (2+), H on C (3+), H on C (2+), H on N (4+), H on N (3+), H on S (3+), N on C (3+), N on C (2+), N on H (2+), N on S (3+), N on S (2+), S on C (4+), S on C (3+), S on H (3+), S on H (2+), S on N (3+) and S on N (2+) are left out, since each doesn't hold that charge here, and takes electrons from the valence band or from distant atoms. The H vacancy (3−), the H vacancy (2−), the C₃N₂H₄S vacancy (2−), the C₃N₂H₄S vacancy (−), the C₆N₂H₆S vacancy (2−), interstitial H (3−), interstitial H (2−), C on N (3−), C on N (2−), H on S (3−), H on S (2−), N on C (3−), N on C (2−), N on S (3−), N on S (2−), S on H (3−) and S on H (2−) are left out, since each doesn't hold that charge here, and gives electrons to the conduction band or to distant atoms. Whether a defect holds a charge was tested only in PBEsol or r²SCAN, so a state that is left out might be held with the Fermi level between r²SCAN's band edge and HSE06's. A hole or an electron in a wide orbital that is made of a band's own states is taken to move with that band's edge from r²SCAN to HSE06. The formation energies above include that change, which is 0.84 eV for C on N (+), 0.42 eV for C on S (+, spin 1/2) and 0.42 eV for the C₆N₂H₆S vacancy (−, spin 1/2)."]}, "run_times": {"this_property": ["Our DFT code, r²SCAN single point, 2 runs (50 atoms): 9 s (24 k-points) and 13 s (80 k-points) on 16 vCPUs (AMD EPYC).", "Our DFT code, r²SCAN single point with band energies, 4 runs (50 atoms): from 9 s (45 k-points, bands at 4 k-points) to 25 s (24 k-points, bands at 93 k-points) on 16 vCPUs (AMD EPYC), summing to 61 s.", "Our DFT code, HSE06 single point with band energies (50 atoms, 12 k-points, bands at 3 k-points): 2.4 min on 16 vCPUs (AMD EPYC).", "Our DFT code, r²SCAN DFPT Γ-point phonons, permittivity and Born charges with their ground state (50 atoms, 24 k-points, further k-points of its own for the field's response): 99 s on 16 vCPUs (AMD EPYC).", "pydefect, finite-size charge corrections, 458 runs: 2 to 4 s each on 4 vCPUs, summing to 18 min.", "Our DFT code, r²SCAN DFPT permittivity and Born charges with their ground state (50 atoms, 24 k-points, further k-points of its own for the field's response): 67 s on 16 vCPUs (Intel Xeon).", "Our DFT code, RPA@r²SCAN dielectric matrix at one q-point with its ground state (50 atoms, 2 k-points, 2,151 empty bands, 100 eV screening cutoff): 3.9 min on 16 vCPUs (Intel Xeon).", "Our DFT code, DD-RSH-CAM single point (50 atoms, 12 k-points): 2.6 min on 16 vCPUs (Intel Xeon).", "Our DFT code, DD-RSH-CAM's screened stand-in single point with band energies (50 atoms, 12 k-points, bands at 3 k-points): 5.9 min on 16 vCPUs (Intel Xeon).", "Its runs, timed or not, include those on the perfect crystal, and any on an element, but not those behind its hull of competing phases."]}}